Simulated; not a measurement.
{"formula": "Ti2VTe6", "space_group": "C2/m", "property": "relaxed structure and formation energy", "method": {"name": "r²SCAN+rVV10", "program": "dft", "known_error": "On layered crystals in our tests, it missed measured formation enthalpies by 0.08 eV per atom and volumes by 1.9% on average. Its competing phases and elements may have used any of our builds. Put on one zero, their energies agreed within 0.13 meV per atom in nine of ten, but about one magnetic run in fifty ended in another state."}, "notes": ["A learned potential took the relaxation's first steps, and DFT finished it. No distortion of lower symmetry was looked for, except any that an order of spins or orbitals brings, so the crystal may be unstable against one.", "The values with spin–orbit coupling rest on a further run, with no atom moved and the spins started along c. All the others leave it out.", "The hull is built from a list of measured and predicted phases of these elements, in the same method. Most of those were relaxed by a learned potential and then loosely by DFT, which in a few left the potential's cell as it was.", "In our tests the cohesive energies of 22 transition metals missed by 0.4 eV per atom on average, and a compound carries its elements' errors in proportion.", "The states at the Fermi level are averaged over about 0.1 eV.", "A label such as Te1 counts that element's sites, in the structure's order.", "The formation energy is relative to ω-Ti (lower in r²SCAN+rVV10 than its usual form), bcc V and trigonal Te.", "Our list of phases has no other structure of this formula, so none was compared.", "r²SCAN+rVV10 can give a metal moments that are too large, or that the real one lacks, and can choose the wrong order."], "structure": {"cell": {"a": 14.69, "b": 3.738, "c": 9.301, "beta": 109}, "sites": [["Ti", "4i", 0.3369, 0, 0.6724], ["V", "2a", 0, 0, 0], ["Te", "4i", 0.023, 0, 0.307], ["Te", "4i", 0.3066, 0, 0.36], ["Te", "4i", 0.3594, 0, 0.9759]], "relaxed_in": "r²SCAN+rVV10", "before_relaxation": {"source": "a calculated one from the Alexandria database", "space_group": "C2/m", "cell": {"a": 15.272, "b": 3.721, "c": 9.496, "beta": 112.35}, "sites": [["Ti", "4i", 0.3362, 0, 0.6718], ["V", "2a", 0, 0, 0], ["Te", "4i", 0.0251, 0, 0.3028], ["Te", "4i", 0.3053, 0, 0.3616], ["Te", "4i", 0.3629, 0, 0.9746]]}}, "values": {"formation_energy_eV_per_atom": -0.707, "energy_above_hull_meV_per_atom": 28, "cohesive_energy_eV_per_atom": 4.02, "band_gap_eV": 0.0, "states_at_fermi_level_per_eV_per_atom": 0.3, "unenhanced_sommerfeld_coefficient_mJ_per_K2_per_mol_of_atoms": 0.72, "density_g_per_cm3": 6.27, "volume_Å3_per_atom": 26.83, "magnetic_order": "antiferromagnetic", "kind_of_order_is_decided_in_this_method": true, "net_moment_μB_per_formula_unit": 0.0, "formation_energy_with_spin_orbit_eV_per_atom": -0.705, "band_gap_with_spin_orbit_eV": 0.0, "states_at_fermi_level_with_spin_orbit_per_eV_per_atom": 0.32, "dimensions_of_bonding": 2, "is_polar": false, "nearest_neighbours_Å": {"Ti–Te": 2.73, "V–Te": 2.74}, "neighbours": {"Ti": "6 Te at 2.73 to 2.79 Å [TiTe₆ octahedron, angles 85 to 95°]", "V": "6 Te (4 at 2.74 and 2 at 2.76 Å) [VTe₆ octahedron, angles 85 to 95°]", "Te1": "2 Ti at 2.74 Å and 1 V at 2.76 Å", "Te2": "3 Ti (2 at 2.76 and 1 at 2.79 Å)", "Te3": "1 Ti at 2.73 Å and 2 V at 2.74 Å"}, "shortest_distances_of_other_pairs_Å": {"Ti–V": 3.71, "Ti–Ti": 3.74, "V–V": 3.74}, "lowest_mixture_of_other_formulas": [{"formula": "TiTe2", "space_group": "P-3m1", "share_of_atoms": 0.667, "formation_energy_eV_per_atom": -0.83, "structure_is_from": "the Materials Project"}, {"formula": "VTe2", "space_group": "Pa-3", "share_of_atoms": 0.333, "formation_energy_eV_per_atom": -0.547, "structure_is_by_analogy": true}], "energy_above_that_mixture_meV_per_atom": 28}, "notes_on_the_results": {"notes": ["Through its 6 Te, Ti shares edges with 4 Ti and 2 V. Through its 6 Te, V shares edges with 4 Ti and 2 V.", "The strongest bonds, judged by their lengths, form layers, and the shortest contact between those is Te–Te at 3.86 Å.", "The relaxed crystal is itself among the listed phases, one from Alexandria."]}, "run_times": {"relaxation_and_ground_state": ["The learned potential PET-OMat, first guess at the structure, which DFT may not use (9 atoms): 11 s on 4 vCPUs (AMD EPYC).", "r²SCAN+rVV10 single point (9 atoms, 36 k-points, spin-polarised): 14 s on 4 vCPUs (AMD EPYC).", "r²SCAN+rVV10 single point, 14 runs (light settings): from 8 s (9 atoms, 225 k-points) to 98 s (36 atoms, 60 k-points, spin-polarised) on 16 vCPUs (AMD EPYC), summing to 6.6 min.", "r²SCAN+rVV10 relaxation, 6 runs (spin-polarised): from 30 s (9 atoms, 144 k-points, 8 steps) to 74 s (18 atoms, 216 k-points, 5 steps) on 16 vCPUs (AMD EPYC), summing to 4.6 min.", "r²SCAN+rVV10 single point with band energies (18 atoms, 216 k-points, bands at 147 k-points, spin-polarised): 94 s on 16 vCPUs (AMD EPYC).", "r²SCAN+rVV10 single point with density of states (18 atoms, 48 k-points, 384-point k-mesh for the density of states, spin-polarised): 34 s on 16 vCPUs (AMD EPYC).", "r²SCAN+rVV10+SOC single point with density of states (18 atoms, 48 k-points, 384-point k-mesh for the density of states): 2.4 min on 16 vCPUs (AMD EPYC).", "Together these used 4.2 vCPU-hours."]}}